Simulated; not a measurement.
{"formula": "Ce4O4I3Br", "space_group": "P4mm", "property": "electric field gradients and quadrupole couplings", "method": {"name": "r²SCAN+rVV10", "program": "dft", "known_error": "In our tests on 74 crystals, none a known magnet or with a U, 83 quadrupole couplings lay typically 10% from the measured ones, but small ones can be far off, and in four salts with nearly degenerate d orbitals Fe's Mössbauer splittings were mostly 1.6 to 3 times too large."}, "notes": ["The gradients are for atoms at rest. Vzz is the tensor's principal value of largest size. A coupling is the size of eQVzz/h, for the isotope's tabulated quadrupole moment Q (Stone, IAEA, INDC(NDS)-0833, 2021). A site's number counts its element's sites in the structure's order.", "Spin–orbit coupling is left out, which can move the gradients at and beside Ce and I. In our tests it moved some heavy elements' by next to nothing, and Bi's in Bi₂Se₃ by over half.", "The remaining notes are on the crystal's structure and ground state.", "r²SCAN leaves the 4f electron of trivalent Ce at the Fermi level, which can make an insulator a metal. A partly filled 4f shell has several states in r²SCAN, and a calculation can end in one that is up to 0.1 eV per atom above the lowest.", "The ground state leaves out spin–orbit coupling, which may narrow or close its gap.", "Beside the open 4f shell of trivalent Ce, Eu or Yb, the gap in r²SCAN+rVV10 usually opens at the 4f levels, and was 4 to 8 times too narrow in our tests on five oxides.", "r²SCAN+rVV10 can choose the wrong magnetic order, or give one to a crystal that really has none."], "caution": "The crystal's structure or ground state is in some doubt; see the notes after the results.", "structure": {"cell": {"a": 4.096, "c": 17.507}, "sites": [["Ce", "1a", 0, 0, 0], ["Ce", "1a", 0, 0, 0.4775], ["Ce", "1b", 0.5, 0.5, 0.1344], ["Ce", "1b", 0.5, 0.5, 0.6119], ["O", "2c", 0.5, 0, 0.0675], ["O", "2c", 0.5, 0, 0.5453], ["I", "1a", 0, 0, 0.24], ["I", "1a", 0, 0, 0.7188], ["I", "1b", 0.5, 0.5, 0.8944], ["Br", "1b", 0.5, 0.5, 0.3908]], "relaxed_in": "r²SCAN+rVV10", "starting_structure": "a calculated one, made by putting other elements into a structure from the Materials Project or the Crystallography Open Database and relaxing it with the learned potential PET-OMat"}, "values": {"sites": {"Ce1": {"Vzz_1e21_V_per_m2": null}, "Ce2": {"Vzz_1e21_V_per_m2": null}, "Ce3": {"Vzz_1e21_V_per_m2": null}, "Ce4": {"Vzz_1e21_V_per_m2": null}, "O1": {"Vzz_1e21_V_per_m2": -0.52, "asymmetry": 0.77, "isotope": "17O", "quadrupole_coupling_size_MHz": 0.321, "highest_NQR_line_MHz": 0.088}, "O2": {"Vzz_1e21_V_per_m2": -0.68, "asymmetry": 0.22, "isotope": "17O", "quadrupole_coupling_size_MHz": 0.418, "highest_NQR_line_MHz": 0.124}, "I1": {"Vzz_1e21_V_per_m2": 1.15, "asymmetry": 0.69, "isotope": "127I", "quadrupole_coupling_size_MHz": 19.2, "highest_NQR_line_MHz": 5.34}, "I2": {"Vzz_1e21_V_per_m2": -3.46, "asymmetry": 0.47, "isotope": "127I", "quadrupole_coupling_size_MHz": 57.6, "highest_NQR_line_MHz": 16.6}, "I3": {"Vzz_1e21_V_per_m2": -4.25, "asymmetry": 0.32, "isotope": "127I", "quadrupole_coupling_size_MHz": 70.7, "highest_NQR_line_MHz": 20.8}, "Br": {"Vzz_1e21_V_per_m2": -7.32, "asymmetry": 0.16, "Vzz_axis": "along c", "isotope": "79Br", "quadrupole_coupling_size_MHz": 54.6, "highest_NQR_line_MHz": 27.4}}}, "ground_state": {"method": "r²SCAN+rVV10", "program": "dft", "energy_above_hull_meV_per_atom": 4, "magnetic_order": "ferromagnetic", "kind_of_order_is_decided_in_this_method": false}, "notes_on_the_results": {"notes": ["In 10²¹ V/m², Vzz comes out as +9.79 (asymmetry 0.20) at Ce1, +11.1 (asymmetry 0.37) at Ce2, +10.0 (asymmetry 0.20) at Ce3 and +10.3 (asymmetry 0.36) at Ce4. That isn't given as a value, since the f shell may be partly filled, and this calculation can't be relied on for which of its orbitals are filled.", "By Löwdin's projections, Br's p orbital along the axis of Vzz holds 1.85 electrons, and the two across it 1.80 each on average. These counts move charge from anions to cations, so they compare only between sites with like neighbours, and to about 0.03 electron. In our tests an imbalance of under 0.2 electron followed the gradient poorly.", "The gradients are those of the magnetic state, whose order, uneven filling of the orbitals or slight distortion can give a site a gradient or an asymmetry that the structure's symmetry forbids. Where it makes a site's atoms differ, the largest is given. Vzz runs from −0.52 to +0.46 at O1 and from −0.68 to +0.26 at O2. An NQR line leaves out the hyperfine field of that order, which would split it.", "The remaining notes are on the crystal's structure and ground state.", "The magnetic order is undecided, since the lowest states are too close to rank with confidence.", "Relaxing the crystal in its magnetic order failed or led to another order, so its structure is not its own minimum.", "A distortion to a lower symmetry shifts atoms by up to 0.02 Å, which is averaged out in the structure that is given."]}, "run_times": {"this_property": ["r²SCAN+rVV10 single point with electric field gradients (24 atoms, 80 k-points, spin-polarised): 34 min on 16 vCPUs (Intel Xeon).", "r²SCAN+rVV10 single point (24 atoms, 80 k-points, spin-polarised): 27 min on 16 vCPUs (Intel Xeon).", "Together these used 16 vCPU-hours."]}}